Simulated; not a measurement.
{"formula": "Mg6ZrO8", "space_group": "Fm-3m", "property": "point defect", "of": {"defect": "Nb on Zr's site"}, "method": {"name": "HSE06 supercell at one k-point, with the atoms held where r²SCAN left them after a search in PBEsol, and corrected for its size", "program": "VASP 6.6.1, with our DFT code for the band gap and the permittivities, and pydefect 0.10.1 for the correction"}, "notes": ["VASP then ran HSE06 on five of the defect's structures and on the perfect cell, with the atoms held. Those are the states that were stable in r²SCAN or might become so, with any other spin that lay lowest in PBEsol but that neither of the two could hold, and the hybrid hasn't tested any other charge. The valence-band top is the perfect cell's highest level, moved by r²SCAN's step from its k-point to the true top, and the gap of 6.2 eV is HSE06's by our DFT code.", "Each charge's spin was chosen at a k-point that splits degenerate levels, and in PBEsol unless another came close there, so a higher one may be the true one. Only the nearest neighbours are listed, so longer bonds may be left out.", "The remaining notes are on the crystal's structure and ground state.", "The gap in r²SCAN is typically 20 to 30% too narrow, by our tests."], "caution": "Some of these results are doubtful; see the notes after them.", "values": {"host_band_gap_eV": 6.21, "stable_charges": [1, 0, -1, -2], "transition_levels": [{"charges": "+1/0", "above_valence_band_eV": 4.1, "below_conduction_band_eV": 2.11}, {"charges": "0/-1", "above_valence_band_eV": 5.29, "below_conduction_band_eV": 0.93}, {"charges": "-1/-2", "above_valence_band_eV": 6.19, "below_conduction_band_eV": 0.03}]}, "structure": {"cell": {"a": 8.577}, "sites": [["Mg", "24d", 0, 0.25, 0.25], ["Zr", "4a", 0, 0, 0], ["O", "8c", 0.25, 0.25, 0.25], ["O", "24e", 0.2404, 0, 0]], "relaxed_in": "r²SCAN", "starting_structure": "a guess, made by putting other elements into a structure that a learned potential had relaxed, and scaling its cell"}, "ground_state": {"method": "r²SCAN", "program": "our DFT code", "energy_above_hull_meV_per_atom": 139, "magnetic_order": "none"}, "notes_on_the_results": {"notes": ["The perfect crystal gains by a distortion that a defect or a carrier set off in another calculation, so it is probably unstable at 0 K, and these numbers are for the undistorted form.", "Charges from +1 to −3 were calculated, in a supercell of 90 atoms whose images lie 10.5 Å apart. There, at one mean-value k-point, away from Γ, VASP relaxed 19 defect structures with PBEsol, and then, with r²SCAN, the best at each charge that the defect held. A relaxation stops, often at its first step in the second functional, once it is predicted to gain under 4 meV more in the first or 8 meV in the second, and that gain is counted. One that runs out of steps may have up to 50 meV left. The size correction (after Kumagai and Oba) uses a static permittivity of 12.2.", "As the Fermi level rises through the gap, the defect's charge goes from +1 to 0, then −1, then −2. (+1/0) lies 4.10 eV above the valence-band top and 2.11 eV below the conduction-band bottom. (0/−1) lies 5.29 eV above the valence-band top and 0.93 eV below the conduction-band bottom. (−1/−2) lies 6.19 eV above the valence-band top and 0.03 eV below the conduction-band bottom.", "Counting from the valence-band top, the study from r²SCAN's energies, in the same gap, has (+1/0) at 4.34 eV; (0/−1) at 5.35 eV.", "At a charge of +1, it has 6 O at 2.00 Å, where Zr had 6 O at 2.06 Å. At a charge of 0, with one unpaired electron and 86% of the atoms' spin on one Nb, it has 6 O at 2.00 to 2.08 Å, where Zr had 6 O at 2.06 Å. At a charge of −1, with two unpaired electrons and 91% of the atoms' spin on one Nb, it has 6 O at 2.12 to 2.19 Å, where Zr had 6 O at 2.06 Å. At a charge of −2, with three unpaired electrons and 90% of the atoms' spin on one Nb, it has 6 O at 2.20 Å, where Zr had 6 O at 2.06 Å.", "In HSE06 some of the charge is in a band at a charge of −3, so that state is left out.", "Where Nb has a partly filled d or f shell, its levels are less sure, since its structures and spins come from semilocal functionals, and a hybrid too can misplace such a shell. That near the conduction-band bottom, and at so high a charge, (−1/−2) may not lie in the gap at all, given the error of the correction for the cell's size.", "In the study in r²SCAN, the last electron at a charge of −2 is bound hardly more deeply, if at all, than one that traps itself in the perfect crystal, which gains 0.56 eV with its self-interaction avoided. So it may belong or pass to the host, and that charge may not be stable. HSE06 often makes so wide a gap too narrow, by a few tenths of an eV or, in the widest, by over 2 eV, so levels may lie further from one edge or both than is given, and one just inside the true gap may be missed."], "on_the_method": {"known_error": "Twenty donors' levels were 0.13 eV from measured ones on average, but the eight deeper than 0.1 eV were 0.3 off and the worst 1.2."}}, "run_times": {"this_property": ["Our DFT code, r²SCAN single point (15 atoms, 4×4×4 k-mesh): 4 s on 4 vCPUs (AMD EPYC).", "Our DFT code, HSE06 single point with band energies (15 atoms, 3×3×3 k-mesh, bands at 1 k-point): 13 s on 16 vCPUs (AMD EPYC).", "Our DFT code, r²SCAN single point with band energies (15 atoms, 5×5×5 k-mesh, bands at 4 k-points): 6 s on 4 vCPUs (AMD EPYC).", "Our DFT code, r²SCAN DFPT Γ-point phonons, permittivity and Born charges with their ground state (15 atoms, 4×4×4 k-mesh, further k-points of its own for the field's response): 17 s on 16 vCPUs (AMD EPYC).", "pydefect, finite-size charge corrections, 26 runs: 2 to 3 s each on 4 vCPUs (AMD EPYC), summing to 58 s.", "Its runs, timed or not, include those on the perfect crystal, and the semilocal search for the defect's structures."]}}